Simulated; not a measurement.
{"material": "amorphous Hf₅₄Ti₄₆ oxide", "nominal_atomic_percent": {"Hf": 18.0, "O": 66.67, "Ti": 15.33}, "how_its_cells_were_made": "The learned potential PET-MAD-S 1.6 cooled 6 melts of about 100 atoms (starting temperature 3800 to 4400 K) at 84 to 96 K/ps, with its pressure corrected to DFT's, to 45% of their starting temperature, and then to 300 K in a few ps. VASP, in r²SCAN+rVV10 without spin, then relaxed each glass's atoms and volume at 0 K. Springs kept the hot anions from pairing. So fast a quench leaves more disorder than a real glass has, and the composition may really crystallise or unmix.", "cells": 6, "density": {"method": "The volume that VASP's r²SCAN+rVV10 gave after the learned potential's quench.", "known_error": "It was 4% from the measured density (root mean square) in 45 oxide glasses and dense films.", "g_per_cm3": 7.07}, "thermal_conductivity": {"method": "Calculated by the harmonic theory of Allen and Feldman, in r²SCAN+rVV10 without spin, by our plane-wave PAW DFT code. That relaxed each cell's atoms again at its volume, to 0.003 eV/Å, and found its force constants by perturbation theory, at 500 eV and Γ. They were interpolated to 4×4×4 wavevectors, with the long-ranged forces of the Born charges. A mode's diffusivity sums its couplings to the others by the heat flux, and we gave that sum's delta function a Gaussian's standard deviation of 1.2 meV, which is four spacings of the lower half of the modes. The modes have Bose–Einstein statistics, and the structure is frozen at every temperature. Anharmonicity, the long free paths of sound waves, any electrons' heat and a film's interfaces are left out.", "known_error": "It usually reads low, and it failed its check on films. For about 55 bulk oxide glasses at room temperature, it gave a median 0.8 of the measured value, and 0.65 to 1.1 for eight in ten. About a quarter of those were measured as diffusivities, which we multiplied by our own heat capacities. For 19 oxide and nitride films the median was 0.8 too, but that range was 0.5 to 1.6, and it predicted the changes between one laboratory's films no better than assuming none. In–Zn and In–Ga–Zn oxides read 0.45 to 0.75, and no oxide of Hf or Zr could be checked. Other temperatures are nearly unchecked, and the cold values can be much lower still, as Si₃N₄'s was at 100 K.", "numerical_tests": "In tests on three to fourteen oxide cells each, other k-points, a higher cutoff or HSE06 moved the value at 300 K by under 2%. Twice the atoms moved Al₂O₃'s by 2%, and SiO₂'s by −1 ± 8%. VASP's force constants, with our own sum, agreed within 3% in two cells.", "cautions": ["Some of these results are doubtful; see the notes after them."], "at_300_k_w_per_m_k": 0.913, "its_standard_error_over_the_cells": 0.01, "by_cell_at_300_k_w_per_m_k": {"1": 0.877, "2": 0.875, "3": 0.938, "4": 0.926, "5": 0.914, "6": 0.946}, "thermal_diffusivity_at_300_k_mm2_per_s": 0.35, "by_temperature_w_per_m_k": {"100 K": 0.413, "150 K": 0.594, "200 K": 0.734, "250 K": 0.837, "300 K": 0.913, "400 K": 1.01, "500 K": 1.06, "600 K": 1.1}, "notes_on_the_results": {"cautions": ["In cells 4 and 6, some interpolated modes away from Γ are imaginary, and are left out."]}}, "minimum_thermal_conductivity": {"method": "Cahill and Pohl's formula, for comparison, with the speeds of sound from Voigt's averages of VASP's r²SCAN+rVV10 elastic constants. For those a learned potential proposed how the ions follow a strain.", "known_error": "For about 75 oxides and nitrides, the value at 300 K was a median 1.0 times the measured one, and 0.7 to 1.6 for eight in ten. Such cells' Young's moduli average about a fifth under the measured ones, so the speeds are probably a tenth low.", "longitudinal_and_transverse_speeds_km_per_s": [5.14, 2.64], "at_300_k_w_per_m_k": 0.99, "at_high_temperature_w_per_m_k": 1.1}, "thermodynamics": {"method": "Our harmonic sums over the same r²SCAN+rVV10 modes of our DFT code, at constant volume.", "known_error": "They weren't checked against measurements. They leave out anharmonicity, expansion, the glass transition and the configurational entropy.", "heat_capacity_j_per_g_k": {"100 K": 0.144, "150 K": 0.223, "200 K": 0.286, "250 K": 0.334, "300 K": 0.369, "400 K": 0.414, "500 K": 0.44, "600 K": 0.456}, "vibrational_entropy_at_300_k_j_per_k_and_mole_of_atoms": 18.9, "zero_point_energy_mev_per_atom": 71.1}, "vibrations": {"method": "Our sums over the same harmonic r²SCAN+rVV10 modes and Allen–Feldman diffusivities of our DFT code, with the cells pooled. A participation ratio is 1 where all atoms share a mode's energy equally.", "known_error": "They weren't checked against measurements. In four cells of various glasses, VASP's wavenumbers agreed within about 5 cm⁻¹ (root mean square). So small a cell describes the lowest band poorly, and overstates a localised mode's participation ratio.", "columns": ["per cent of the modes", "their mean diffusivity in mm²/s", "per cent of the conductivity at 300 K", "their mean participation ratio at Γ", "per cent of the infrared intensity at Γ, by the Born charges of every cell"], "by_wavenumber_per_cm": {"0 to 50": [1.6, 0.9, 5.5, 0.14, 0.2], "50 to 100": [6.7, 0.493, 12.5, 0.21, 0.7], "100 to 150": [8.7, 0.378, 12.2, 0.25, 1.5], "150 to 200": [7.9, 0.345, 9.9, 0.36, 3.3], "200 to 250": [7.8, 0.313, 8.6, 0.4, 6.1], "250 to 300": [7.9, 0.329, 8.7, 0.4, 8.7], "300 to 350": [7.9, 0.327, 8.1, 0.41, 10.9], "350 to 400": [7.4, 0.318, 7.0, 0.41, 10.8], "400 to 450": [7.3, 0.311, 6.3, 0.38, 10.4], "450 to 500": [7.3, 0.306, 5.7, 0.37, 11.5], "500 to 550": [6.3, 0.289, 4.3, 0.33, 9.3], "550 to 600": [5.4, 0.292, 3.4, 0.29, 8.0], "600 to 650": [4.6, 0.298, 2.6, 0.29, 6.0], "650 to 700": [3.1, 0.324, 1.7, 0.3, 3.8], "700 to 750": [3.0, 0.337, 1.5, 0.31, 2.4], "750 to 800": [3.1, 0.272, 1.1, 0.24, 2.0], "800 to 850": [2.3, 0.201, 0.6, 0.15, 1.5], "850 to 900": [1.1, 0.16, 0.2, 0.08, 1.7], "900 to 950": [0.5, 0.185, 0.1, 0.05, 0.8], "950 to 1000": [0.2, 0.208, 0.0, 0.03, 0.5]}}, "dielectric_response": {"method": "Perturbation theory in r²SCAN+rVV10 by our DFT code, on a shifted 2×2×2 mesh, with the ions' part from the harmonic modes at Γ. One soft mode can dominate that part in a cell, so these are medians over every cell.", "known_error": "These weren't themselves checked against measurements. In 356 oxide cells both constants were a median 2% above those of a method in VASP, whose static constant erred by about 25% against measured oxides. That one was 1.6 to 1.8 times too high for five of nine films with much La or Zr, and only 0.4 to 0.6 of the four highest measured constants, those of Nb₂O₅, SrTa₂O₆, LaLuO₃ and a bismuth borate.", "electronic_dielectric_constant": 4.9, "static_dielectric_constant": 24.1, "mean_born_charges_e": {"Hf": 5.27, "O": -2.55, "Ti": 4.9}}, "run_times": ["r²SCAN+rVV10 relaxation, perturbation theory with a field and Allen–Feldman sums in our DFT code, 6 runs (99 to 102 atoms): 599 to 771 s each on 16 vCPUs (AMD EPYC)."]}